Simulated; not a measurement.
{"formula": "HfO2", "space_group": "P2_1/c", "property": "point defect", "of": {"defect": "C on O's site", "site": ["O", "4e", 0.4302, 0.1667, 0.6556]}, "method": {"name": "HSE06 supercell at one k-point, with the atoms relaxed from where r²SCAN left them after a search in PBEsol, and corrected for its size, with r²SCAN's changes of energy in a larger supercell of 144 atoms", "program": "VASP 6.6.1, with our DFT code for the band gap and the permittivities, and pydefect 0.10.1 for the correction", "known_error": "Only two deep acceptors' levels were checked, which were 0.06 and 0.13 eV deeper than measured; those tests had no larger supercell and no relaxation in the hybrid."}, "notes": ["The remaining notes are on the crystal's structure and ground state.", "The gap in r²SCAN is typically 20 to 30% too narrow, by our tests."], "caution": "Some of these results are doubtful; see the notes after them.", "values": {"host_band_gap_eV": 5.72, "stable_charges": null, "transition_levels": [{"charges": "+4/+3", "above_valence_band_eV": 2.32, "below_conduction_band_eV": 3.4}, {"charges": "+3/+1", "above_valence_band_eV": null, "below_conduction_band_eV": null}, {"charges": "+1/-1", "above_valence_band_eV": null, "below_conduction_band_eV": null}, {"charges": "-1/-2", "above_valence_band_eV": 3.56, "below_conduction_band_eV": 2.15}]}, "structure": {"cell": {"a": 5.115, "b": 5.181, "c": 5.296, "beta": 99.48}, "sites": [["Hf", "4e", 0.2238, 0.0419, 0.2918], ["O", "4e", 0.0519, 0.7424, 0.5216], ["O", "4e", 0.4302, 0.1667, 0.6556]], "relaxed_in": "r²SCAN", "starting_structure": "a measured one from the Crystallography Open Database"}, "ground_state": {"method": "r²SCAN", "program": "our DFT code", "energy_above_hull_meV_per_atom": 0, "magnetic_order": "none"}, "notes_on_the_results": {"notes": ["Charges from +4 to −2 were calculated, in a supercell of 72 atoms whose images lie 9.5 Å apart. There, at one mean-value k-point, away from Γ, VASP relaxed 103 defect structures with PBEsol, and then, with r²SCAN, the best at each charge that the defect held. A relaxation stops, often at its first step in the second functional, once it is predicted to gain under 4 meV more in the first or 8 meV in the second, and that gain is counted. One that runs out of steps may have up to 50 meV left. The size correction (after Kumagai and Oba) uses a static permittivity of 15 to 20 by axis. Each of two sites of O had its own search through the charges. The numbers here are for the site O2, on which the defect costs least in r²SCAN, to within 0.05 eV, at a charge of +1.", "VASP then relaxed the perfect cell and seven of the defect's structures in HSE06, on the same lattice. The perfect cell's atoms moved by up to 0.01 Å, which gained 0.02 eV, and the defect's structures were given the same moves beforehand. The valence-band top is the perfect cell's highest level, moved by r²SCAN's step from its k-point to the true top. The gap of 5.72 eV is HSE06's by our DFT code on r²SCAN's structure, plus the 0.03 eV by which relaxing widened it at the cell's k-point. These values leave out spin–orbit coupling, which hardly changes the ground state's gap.", "The study in r²SCAN has these doubts. The closed shell at a charge of +2 came out unstable beside a stable open one, from whose structure it wasn't started. So a lower form or spin of it may have been missed, and its energy and levels aren't settled. The closed shell at a charge of 0 came out unstable beside a stable open one, from whose structure it wasn't started. So a lower form or spin of it may have been missed, and its energy and levels aren't settled. That charge may be the lowest in mid-gap, so the energy there isn't settled. The hybrid started only from its structures, so a level beside a charge of +2 and 0 isn't settled here either.", "With r²SCAN, VASP also relaxed the states that are stable or nearly so in a larger supercell, of 144 atoms whose images lie 12.4 Å apart, and corrected them likewise. That changed their energies by +0.02 eV at +4, +0.02 eV at +3, +0.04 eV at +2, +0.03 eV at +1, +0.05 eV at 0, 0.00 eV at −1 and −0.01 eV at −2. HSE06 wasn't run in that cell, and its energies at those charges are given the same changes.", "As the Fermi level rises through the gap, the defect's charge seems to go from +4 to +3, then +1, then −1, then −2. (+4/+3) lies 2.32 eV above the valence-band top and 3.40 eV below the conduction-band bottom. (+3/+1) isn't settled, and came out 2.90 eV above the valence-band top and 2.82 eV below the conduction-band bottom. It takes more than one electron at once, but there the charge +2 lies 0.04 eV higher, so near that a negative U isn't shown. (+1/−1) isn't settled, and came out 3.12 eV above the valence-band top and 2.60 eV below the conduction-band bottom. It takes more than one electron at once, but there the charge 0 lies 0.06 eV higher, so near that a negative U isn't shown. (−1/−2) lies 3.56 eV above the valence-band top and 2.15 eV below the conduction-band bottom.", "Counting from the valence-band top, the study from r²SCAN's energies, in HSE06's gap of 5.69 eV on r²SCAN's structure, has (+4/+3) at 2.18 eV; (+3/+1) at 2.74 eV; (+1/−1) at 2.96 eV; (−1/−2) at 3.54 eV. Not all of that study's levels are settled.", "At a charge of −2, it has 3 Hf at 1.99 to 2.05 Å, where O had 3 Hf at 2.04 to 2.13 Å. At a charge of −1, with one unpaired electron and 58% of the atoms' spin on one C, it has 3 Hf at 2.08 to 2.17 Å, where O had 3 Hf at 2.04 to 2.13 Å. At a charge of +1, with one unpaired electron and 54% of the atoms' spin on one C, it has 1 O at 1.44 Å and 2 Hf at 2.21 to 2.28 Å, where O had 3 Hf at 2.04 to 2.13 Å, and lies 0.9 Å off the site. At a charge of +3, with one unpaired electron and 44% of the atoms' spin on one C, it has 2 O at 1.40 Å, where O had 3 Hf at 2.04 to 2.13 Å, and lies 1.0 Å off the site, and 2 O atoms have moved 0.8 to 1.0 Å towards the defect's site. At a charge of +4, it has 2 O at 1.31 Å, where O had 3 Hf at 2.04 to 2.13 Å, and lies 1.1 Å off the site, and 2 O atoms have moved 0.9 Å towards the defect's site.", "The defect's own relaxation in HSE06 gained 0.03 eV at +4, 0.01 eV at +3, 0.01 eV at +2, 0.01 eV at +1, 0.01 eV at 0, 0.00 eV at −1 and 0.01 eV at −2.", "The following capture's numbers are only for information, and aren't settled, since one of its two states isn't counted as stable. At a charge of +2 the defect can capture an electron from the conduction-band bottom, which frees 2.87 eV. The atoms then move, by 7.4 amu^½ Å in mass-weighted distance, and give 2.84 eV to phonons, so the emission peaks at 0.03 eV. Of that relaxation, 0.26 eV is the correction for the cell's size, mostly for the ions' polarisation beyond it. The motion and its forces are only those within the cell. By the forces that set off that motion, the phonons' mean energy is 12 meV, and so the Huang–Rhys factor is 234. That makes the band 0.44 eV wide at half its height in the cold, and 0.91 eV at 300 K. The two states' parabolas cross 0.00 eV up, which is the classical barrier to capture without light. Any error in HSE06's gap passes into these energies. This capture is at the level (+2/+1), 2.85 eV above the valence-band top and 2.87 eV below the conduction-band bottom. That isn't among the levels above, since the state at a charge of +2 misses being stable by 0.04 eV where it comes nearest. In that state, it has 2 O at 1.49 to 1.52 Å and 1 Hf at 2.24 Å, where O had 3 Hf at 2.04 to 2.13 Å, and lies 0.9 Å off the site, and 2 O atoms have moved 0.7 to 0.9 Å towards the defect's site.", "The levels on the other site are only for information, and are from r²SCAN's energies in the first supercell, counted from HSE06's valence-band top. On O1 it costs 0.19 eV less in mid-gap, and has (+4/+3) at 2.15 eV; (+3/+1) at 2.59 eV; (+1/−1) at 2.68 eV; (−1/−2) at 2.97 eV.", "No charge more positive than +4 was calculated, though it may reach one, so a level may be missing. Only the nearest neighbours are listed, so longer bonds may be left out. An element's sites are numbered in the order in which the structure lists them.", "HSE06 often makes so wide a gap too narrow, by a few tenths of an eV or, in the widest, by over 2 eV, so levels may lie further from one edge or both than is given, and one just inside the true gap may be missed."]}, "run_times": {"this_property": ["Our DFT code, r²SCAN single point (12 atoms, 72 k-points): 15 s on 4 vCPUs (Intel Xeon).", "Our DFT code, HSE06 single point with band energies (12 atoms, 40 k-points, bands at 5 k-points): 63 s on 16 vCPUs (Intel Xeon).", "Our DFT code, r²SCAN single point with band energies (12 atoms, 126 k-points, bands at 4 k-points): 15 s on 4 vCPUs (Intel Xeon).", "Our DFT code, r²SCAN DFPT Γ-point phonons, permittivity and Born charges with their ground state (12 atoms, 72 k-points, further k-points of its own for the field's response): 29 s on 16 vCPUs (Intel Xeon).", "pydefect, finite-size charge corrections, 110 runs: 2 to 5 s each on 4 vCPUs, summing to 4.8 min.", "Its runs, timed or not, include those on the perfect crystal, and the semilocal search for the defect's structures."]}}